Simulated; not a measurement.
{"formula": "CaRu2O6", "space_group": "Pnma", "property": "refractive index and optical absorption", "method": {"name": "r²SCAN by independent particles, moved to HSE06's gap, without excitons, local fields, phonons or spin–orbit coupling", "program": "dft", "known_error": "We have no test on magnets, and in our tests on 54 other crystals with direct gaps over 1.2 eV, it missed the refractive index measured below the gap by 3% on average."}, "notes": ["The onsets share the error of HSE06's gap. In our one test on a magnet of a 4d or 5d metal HSE06's gap was about 2 eV wider than the measured one, and in 44 magnetic insulators of 3d metals it missed by 0.7 eV on average.", "The remaining notes are on the crystal's structure and ground state.", "r²SCAN can choose the wrong magnetic order, or give one to a crystal that really has none."], "caution": "Some of these results are doubtful; see the notes after them.", "structure": {"cell": {"a": 10.782, "b": 7.309, "c": 5.294}, "sites": [["Ca", "4c", 0.0456, 0.25, 0.0452], ["Ru", "8d", 0.1394, 0.501, 0.5589], ["O", "4c", 0.1446, 0.25, 0.4457], ["O", "4c", 0.3744, 0.25, 0.1733], ["O", "8d", 0.0231, 0.5418, 0.2742], ["O", "8d", 0.2177, 0.0627, 0.8676]], "relaxed_in": "r²SCAN", "starting_structure": "a guess, made by putting other elements into another crystal's structure, and relaxing or resizing it with learned potentials"}, "values": {"refractive_index_at_long_wavelengths": 3.21, "electronic_permittivity": 10.3, "refractive_index_at_589_nm": 4.08, "refractive_index_at_589_nm_by_polarisation": {"along a": 4.17, "along b": 4.39, "along c": 3.7}, "birefringence_at_long_wavelengths": 0.376, "birefringence_at_589_nm": 0.696, "abbe_number": null, "onset_of_direct_absorption_at_1_per_μm_eV": 1.48, "onset_above_band_gap_eV": 0.05, "onset_of_direct_absorption_at_10_per_μm_eV": 1.91, "direct_absorption_at_589_nm_per_μm": 25, "efficiency_of_an_ideal_solar_cell_0.5_μm_thick_by_direct_absorption_percent": 31.2}, "ground_state": {"method": "r²SCAN", "program": "dft", "energy_above_hull_meV_per_atom": 0, "magnetic_order": "antiferromagnetic"}, "notes_on_the_results": {"notes": ["Every transition is moved up by 1.03 eV, which makes the least direct gap 1.43 eV, as in HSE06. That is also its band gap.", "The transition across r²SCAN's least direct gap, at Γ, is weak: its Kane energy 2|p|²/m is 0.01 eV, as a mean over polarisations (0.00 along a, 0.00 along b and 0.03 along c). The first transition at that point whose mean Kane energy is 1 eV or more lies 1.78 eV higher.", "The polarisations' onsets lie close together: their spread, from where one reaches 1 per μm to where all do, is 0.05 eV.", "Up to 8 eV, the mean ε₂, smoothed, has peaks of 16 at 2.5 eV, 8.3 at 4.6 eV and 6.0 at 7.2 eV.", "Light of 589 nm lies above the direct gap, so the index there is the real part of a complex one, which we haven't tested and which can change fast with the wavelength. The mean index doesn't rise from 656 nm to 486, where it is 4.20 and 3.69, so it has no Abbe number.", "Sunlight (AM1.5G) offers 31.5 mA/cm² above the band gap of 1.43 eV, of which a film 500 nm thick on a mirror, with no reflection at its front, absorbs 29.9. With only the radiative loss of a perfect absorber with that gap, a film's efficiency would be 31.2%. That is as uncertain as the absorption near the edge.", "The shift exceeds the gap that it corrects, so the strength of the absorption near the edge is uncertain. Where that absorption is strong, the index is uncertain too, even at long wavelengths. In a magnet one shift for all transitions is crude, and those within an ion's own shell, which colour many such crystals, are missing.", "HSE06 can hold up moments and open a false gap in a compound of a 4d or 5d metal that is really a metal, as many ruthenates and molybdates are.", "The remaining notes are on the crystal's structure and ground state.", "Without a U, the gap in r²SCAN of a compound with moments on an open d shell can be several times too narrow.", "The ground state leaves out spin–orbit coupling, which is strong on Ru, and can change or remove the moments, and with them the order and any gap."]}, "run_times": {"this_property": ["HSE06 single point with band energies (36 atoms, 16 k-points, bands at 5 k-points, spin-polarised): 3.1 min on 16 vCPUs (AMD EPYC).", "r²SCAN single point with independent-particle optics, 2 runs (36 atoms, 96 k-points, spin-polarised): 1.7 min (1 k-point for the optics, 101 empty bands) and 28 min (156 empty bands) on 16 vCPUs (AMD EPYC).", "Together these used 8.9 vCPU-hours."]}}